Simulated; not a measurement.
{"formula": "Ce2UO6", "space_group": "P-3m1", "property": "relaxed structure and formation energy", "method": {"name": "r²SCAN+U (U = 1 eV on Ce and 1 eV on uranium)", "program": "dft", "known_error": "On oxides and halides of Ce and uranium in our tests, it missed measured formation enthalpies by 0.04 eV per atom on average."}, "notes": ["A learned potential took the relaxation's first steps, and DFT finished it. No distortion of lower symmetry was looked for, except any that an order of spins or orbitals brings, so the crystal may be unstable against one.", "The values with spin–orbit coupling rest on a further run, with no atom moved and the spins started along c. All the others leave it out.", "The hull is built from a list of measured and predicted phases of these elements, in the same method. Most of those were relaxed by a learned potential and then loosely by DFT, which in a few left the potential's cell as it was.", "The energies of the metals with a U, and of O₂, F₂ and Cl₂, each have a shift that is fitted to measured formation enthalpies.", "A label such as O1 counts that element's sites, in the structure's order.", "The formation energy is relative to Ce's fitted energy, uranium's fitted energy and O₂'s fitted energy.", "The relaxed crystal is itself among the listed phases, one from the Materials Project.", "The moments on uranium are the spins alone, without the orbital moment, which opposes the spin and is usually as large or larger. The real moments on uranium, and their order, may be quite different, or they may vanish.", "Uranium has no stable isotope, so this crystal is radioactive.", "The formation energy isn't corrected for spin–orbit coupling.", "r²SCAN+U can choose the wrong magnetic order, or give one to a crystal that really has none."], "caution": "Some of these results are doubtful; see the notes after them.", "structure": {"cell": {"a": 3.9, "c": 9.314}, "sites": [["Ce", "2d", "1/3", "2/3", 0.334], ["U", "1a", 0, 0, 0], ["O", "2c", 0, 0, 0.2283], ["O", "2d", "1/3", "2/3", 0.0667], ["O", "2d", "1/3", "2/3", 0.5879]], "relaxed_in": "r²SCAN+U (U = 1 eV on Ce and 1 eV on uranium)", "before_relaxation": {"source": "a calculated one from the Alexandria database", "space_group": "P-3m1", "cell": {"a": 3.879, "c": 9.377}, "sites": [["Ce", "2d", "1/3", "2/3", 0.3337], ["U", "1a", 0, 0, 0], ["O", "2c", 0, 0, 0.2309], ["O", "2d", "1/3", "2/3", 0.0706], ["O", "2d", "1/3", "2/3", 0.5874]]}}, "values": {"formation_energy_eV_per_atom": -3.775, "energy_above_hull_meV_per_atom": 0, "band_gap_eV": 0.0, "states_at_fermi_level_per_eV_per_atom": 0.56, "unenhanced_sommerfeld_coefficient_mJ_per_K2_per_mol_of_atoms": 1.33, "density_g_per_cm3": 8.32, "volume_Å3_per_atom": 13.63, "magnetic_order": "ferromagnetic", "kind_of_order_is_decided_in_this_method": false, "net_moment_μB_per_formula_unit": 2.0, "band_gap_with_spin_orbit_eV": 0.0, "states_at_fermi_level_with_spin_orbit_per_eV_per_atom": 0.57, "dimensions_of_bonding": 3, "is_polar": false, "nearest_neighbours_Å": {"U–O": 2.13, "Ce–O": 2.36}, "neighbours": {"Ce": "8 O at 2.36 to 2.49 Å [CeO₈ cube]", "U": "8 O (2 at 2.13 and 6 at 2.34 Å) [UO₈ cube]", "O1": "1 U at 2.13 Å and 3 Ce at 2.46 Å", "O2": "3 U at 2.34 Å and 1 Ce at 2.49 Å", "O3": "4 Ce (1 at 2.36 and 3 at 2.37 Å)"}, "shortest_distances_of_other_pairs_Å": {"Ce–Ce": 3.82, "Ce–U": 3.84, "U–U": 3.9}, "lowest_mixture_of_other_formulas": [{"formula": "Ce3U2O10", "space_group": "P-1", "share_of_atoms": 0.667, "formation_energy_eV_per_atom": -3.773, "structure_is_by_analogy": true}, {"formula": "Ce4UO10", "space_group": "C2/m", "share_of_atoms": 0.333, "formation_energy_eV_per_atom": -3.77, "structure_is_by_analogy": true}], "energy_above_that_mixture_meV_per_atom": -3}, "notes_on_the_results": {"notes": ["The states at the Fermi level are averaged over about 0.1 eV. Its bands overlap so little that this average may be what gives it most of them, so they and the Sommerfeld coefficient are only rough.", "Through its 8 O, Ce shares edges with 9 Ce and 3 U. Through its 8 O, U shares edges with 6 Ce and 6 U.", "Another structure of this formula, one from the Materials Project in space group Immm, lies 9 meV per atom above the crystal.", "The magnetic order is undecided, since the lowest states are too close to rank with confidence.", "An order of the f orbitals strains the crystal by up to 0.9%, which is averaged out in the structure that is given. Before that averaging, U has 8 O (2 at 2.13, 2 at 2.31 and 4 at 2.35 Å); Ce has 8 O at 2.35 to 2.49 Å.", "Occupations of the f shells' natural orbitals, out of 1 for each spin, with U = 1 eV on Ce and 1 eV on uranium: Ce, majority 0.53, 0.09, 0.04, 0.03, 0.02 × 3 and minority 0.08, 0.03 × 2, 0.02 × 4; U, majority 0.98, 0.28, 0.19, 0.13, 0.11, 0.07 × 2 and minority 0.21, 0.14, 0.11, 0.10, 0.07, 0.05 × 2. These 5f orbitals are found without spin–orbit coupling, which would mix them, so the real states are combinations of them.", "The electrons with a U may settle in several states, and this is the lowest that a search found in this cell. The orbitals with a U have less symmetry than the starting structure, and the atoms were free to follow. The moment on Ce is the spin alone, without the orbital moment, which opposes the spin and is usually larger.", "Any gap is under 0.05 eV, as the valence and conduction bands touch or nearly do.", "The crystal comes out as a metal with its U, which suits insulators: a U favours moments, and an order of charges or orbitals that would open a gap can be missed."]}, "run_times": {"relaxation_and_ground_state": ["The learned potential PET-OMat, first guess at the structure, which DFT may not use (9 atoms): 12 s on 4 vCPUs (Intel Xeon).", "r²SCAN+U single point, 16 runs (9 atoms): from 28 s (42 k-points, spin-polarised, light settings) to 5.3 min (72 k-points, spin-polarised) on 4 vCPUs (Intel Xeon), summing to 26 min.", "r²SCAN+U single point, 12 runs (spin-polarised, light settings): from 11 s (9 atoms, 300 k-points) to 3.6 min (36 atoms, 75 k-points) on 16 vCPUs, summing to 19 min.", "r²SCAN+U search for the lowest filling of the orbitals, 3 runs (9 atoms, spin-polarised, light settings): from 33 s to 1.8 min (both of those: 30 k-points) on 4 vCPUs (Intel Xeon), summing to 3.0 min.", "r²SCAN+U relaxation, 6 runs (9 atoms, spin-polarised): from 68 s (720 k-points, 2 steps) to 8.0 min (960 k-points, 6 steps) on 16 vCPUs, summing to 19 min.", "r²SCAN+U relaxation (18 atoms, 480 k-points, spin-polarised, 6 steps): 27 min on 32 vCPUs (Intel Xeon).", "r²SCAN+U relaxation, with its SCF unconverged (18 atoms, 480 k-points, spin-polarised): 10 min on 16 vCPUs (Intel Xeon).", "r²SCAN+U single point with band energies, 3 runs (9 atoms, 960 k-points, spin-polarised): from 46 s (bands at 47 k-points) to 2.4 min (bands at 500 k-points) on 16 vCPUs, summing to 4.0 min.", "r²SCAN+U single point with density of states (9 atoms, 180 k-points, 1,440-point k-mesh for the density of states, spin-polarised): 39 s on 16 vCPUs (Intel Xeon).", "r²SCAN+U+SOC single point with density of states (9 atoms, 180 k-points, 1,440-point k-mesh for the density of states): 3.5 min on 16 vCPUs (Intel Xeon).", "Together these used 31 vCPU-hours."]}}